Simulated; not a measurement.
{"formula": "C32H30Cu2N6O6", "space_group": "P-1", "property": "band gap", "method": {"name": "HSE06, without phonons or spin–orbit coupling", "program": "dft", "known_error": "In our tests on nine magnetic oxides of copper, HSE06's gap was always wider than the measured one, by 1.4 eV on average."}, "notes": ["Excitations within a partly filled d shell can absorb light far below this gap.", "Coordinates of k are in the reciprocal axes of the conventional cell.", "The remaining notes are on the crystal's structure and ground state.", "r²SCAN binds monovalent Cu in oxides too weakly against divalent Cu and the metal, by about 0.1 eV for each Cu atom in our test against measurement. So it makes Cu₂O unstable against CuO and Cu, though the real one is stable.", "r²SCAN+rVV10 can choose the wrong magnetic order, or give one to a crystal that really has none."], "structure": {"cell": {"a": 7.024, "b": 10.756, "c": 11.129, "alpha": 115.36, "beta": 102.85, "gamma": 96.34}, "sites": [["N", "2i", 0.1003, 0.2666, 0.9266], ["N", "2i", 0.1203, 0.4676, 0.8613], ["N", "2i", 0.3737, 0.3925, 0.1626], ["H", "1a", 0, 0, 0], ["H", "1h", 0.5, 0.5, 0.5], ["H", "2i", 0.0276, 0.866, 0.2881], ["H", "2i", 0.084, 0.6733, 0.7049], ["H", "2i", 0.1273, 0.0906, 0.3597], ["H", "2i", 0.1748, 0.5453, 0.48], ["H", "2i", 0.2006, 0.7957, 0.2], ["H", "2i", 0.1906, 0.9709, 0.5105], ["H", "2i", 0.2118, 0.2463, 0.2046], ["H", "2i", 0.2413, 0.7514, 0.437], ["H", "2i", 0.2666, 0.671, 0.9253], ["H", "2i", 0.2769, 0.3423, 0.4594], ["H", "2i", 0.3527, 0.0459, 0.0842], ["H", "2i", 0.398, 0.1099, 0.7564], ["H", "2i", 0.4517, 0.8047, 0.7927], ["H", "2i", 0.491, 0.1456, 0.0263], ["Cu", "2i", 0.2796, 0.4475, 0.0213], ["C", "2i", 0.0185, 0.65, 0.2363], ["C", "2i", 0.0466, 0.7717, 0.2038], ["C", "2i", 0.0518, 0.5804, 0.719], ["C", "2i", 0.0905, 0.541, 0.3835], ["C", "2i", 0.1112, 0.1871, 0.9872], ["C", "2i", 0.1276, 0.6568, 0.3603], ["C", "2i", 0.1534, 0.5808, 0.8408], ["C", "2i", 0.2189, 0.1489, 0.4679], ["C", "2i", 0.2555, 0.0826, 0.5518], ["C", "2i", 0.2786, 0.2472, 0.1246], ["C", "2i", 0.3042, 0.2914, 0.5247], ["C", "2i", 0.3711, 0.1594, 0.6893], ["C", "2i", 0.4279, 0.1521, 0.1094], ["C", "2i", 0.4274, 0.373, 0.6631], ["C", "2i", 0.4578, 0.3058, 0.7502], ["C", "2i", 0.4801, 0.4783, 0.2925], ["O", "2i", 0.0068, 0.9357, 0.0656], ["O", "2i", 0.4405, 0.6318, 0.1171], ["O", "2i", 0.4948, 0.5692, 0.6168]], "relaxed_in": "r²SCAN+rVV10", "starting_structure": "a measured one from the Crystallography Open Database"}, "values": {"band_gap_eV": 3.52, "gap_type": "indirect", "valence_top_at": "zone-boundary point k = (0.5, 0, −0.5)", "conduction_bottom_at": "Γ", "least_direct_gap_eV": 3.55, "least_direct_gap_at": "zone-boundary point k = (0, 0.5, 0)", "sizes_of_the_largest_moments_within_atomic_spheres_μB": {"Cu": 0.7}}, "ground_state": {"method": "r²SCAN+rVV10", "program": "dft", "energy_above_hull_meV_per_atom": 196, "band_gap_eV": 1.83, "magnetic_order": "antiferromagnetic"}, "notes_on_the_results": {"notes": ["The remaining notes are on the crystal's structure and ground state.", "Its volume ends 6% smaller than in the measured structure from which it began. The calculation leaves out thermal and zero-point expansion."]}, "run_times": {"this_property": ["HSE06 single point with band energies (76 atoms, 12 k-points, bands at 7 k-points, spin-polarised): 2.0 min on 32 vCPUs (AMD EPYC)."]}}